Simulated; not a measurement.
{"material": "amorphous SiO₂/largely crystalline HfO₂ with an oxide layer of 50% La and 50% Th", "family": "dipole layers between amorphous silica and largely crystalline hafnia", "design": {"dopant": "Th", "codopant": "La", "share": 50}, "added_cations_1e14_per_cm2": {"La": 3.63, "Th": 3.63}, "method": "Learned potentials made this structure. NEP89 quenched the two films, and PET-MAD relaxed them, and then, with every mass set to 25 u, melted the middle of the stack at 5000 K, held it at 3200 K for 4.5 ps, cooled it to 1400 K in 9 ps and then to 100 K, and relaxed it. r²SCAN at 500 eV (PAW, Γ point, dipole correction) then relaxed it for up to 12 steps, towards 0.12 eV/Å. Atoms tagged 0 stayed where the potentials put them, and those tagged 2 moved as one body. The undoped stacks' and crystalline oxides' values were calculated beforehand in the DFT code, with the same PAW files. A threshold shift is the vacuum step of a blank, which is the same stack with a layer of HfO₂, less this stack's.", "check_against_measurements": "This method missed its check: for six elements, differences between mean shifts were 0.32 V off, where 0.25 was allowed and predicting no change gives 0.44. That supports a large change's direction, and not its size. The other quantities are unchecked. No measured shift was compared for Th.", "limits": "There is no silicon channel, gate metal or fixed charge, and the layer was put at the interface by hand. The potentials have no explicit long-range electrostatics. PET-MAD's energies favour large dipoles more than r²SCAN's do, so it probably exaggerates differences between layers. The slab's free faces can set its gap. The melt's height is fixed by an assumed volume for each oxide, which the added thickness mostly repeats.", "note": "This is one small glass. Its step scatters from glass to glass by 0.6 to 1.2 V, depending on the layer, so only the mean of many is a prediction. A state's shares are as the DFT code divides it among the atoms, and another division would give other shares.", "zero_of_the_shifts": "The blank only adds HfO₂ to HfO₂, which should shift nothing, yet its vacuum step lies 0.26 ± 0.05 V from that of the stack with no layer, for an unknown cause. So the zero of these shifts is unsure by about that much, and those from the blank were mostly more negative than the measured ones.", "threshold_shift_of_all_cells_V": {"mean": -0.472, "standard_error": 0.069, "cells": 128, "mean_from_the_stack_with_no_layer": -0.207}, "r2SCAN": {"vacuum_step_hafnia_less_silica_eV": -1.268, "slab_gap_eV": 4.202, "highest_filled_state_shares": {"O": 0.89, "Si": 0.02, "Hf": 0.01, "Th": 0.08, "La": 0.01}, "lowest_empty_state_shares": {"O": 0.42, "Si": 0.0, "Hf": 0.53, "Th": 0.04, "La": 0.0}, "threshold_shift_V": 0.002, "largest_force_left_eV_per_angstrom": 0.102, "dopants": {"La": {"effective_coordination_number": 6.26, "oxygen_bond_angstrom": 2.481, "share_of_its_oxygens_on_Si": 0.65, "share_of_its_oxygens_on_Hf": 0.35}, "Th": {"effective_coordination_number": 6.01, "oxygen_bond_angstrom": 2.355, "share_of_its_oxygens_on_Si": 0.46, "share_of_its_oxygens_on_Hf": 0.57}}, "Si_O_Si_bridges": 40, "oxygens_on_one_Si": 17, "O_O_bonds": 0}, "structure_from_the_learned_potentials": {"cell_angstrom": [10.5, 10.5, 30.0], "elements": "O O Si O O O O O O Si Si O Si Si Si O O O Si O O O Si O O O Si Si O O Si O O O Si O Si O O Si O O O O O Si O Si O Si Si O O Si Si Si O O O O O Si O O O O Si Si O O O O Hf O O Hf Hf O O Hf O O O Hf O O O O O O O O O Hf O O O Hf Hf O O Hf O Hf O O Hf O Hf O Hf O O O Hf O Hf Hf O O O O O Hf Hf O Hf Hf Hf Hf O O O O O O Hf O O O O Hf O O Th O La O O O O O O O O O Th Th La La O O La O Th O", "tags": "0111101110000010111110111110000101101110001000100110001101101110110101012112212111112221121122221122211112222121211112222211211211111122112222221111111111111111111111", "positions_angstrom": [[4.499, 5.243, 8.277], [1.906, 2.694, 10.056], [6.412, 1.742, 11.595], [10.268, 6.603, 12.389], [2.9, 7.738, 11.781], [5.368, 9.921, 8.107], [3.848, 4.309, 10.672], [2.558, 2.995, 12.708], [1.327, 4.899, 11.398], [0.792, 3.009, 8.928], [7.914, 2.068, 6.653], [8.447, 5.785, 8.787], [2.76, 0.124, 5.913], [0.438, 2.083, 6.143], [7.93, 5.668, 10.294], [2.792, 8.955, 5.5], [8.84, 4.858, 11.401], [9.093, 9.019, 12.412], [10.347, 4.824, 12.205], [8.068, 7.185, 10.836], [0.924, 9.291, 11.141], [0.823, 3.657, 5.758], [4.509, 7.3, 11.836], [5.904, 1.165, 10.123], [9.682, 0.669, 10.889], [7.819, 2.426, 11.208], [7.754, 1.166, 16.304], [3.788, 9.513, 8.301], [1.086, 4.467, 8.209], [6.609, 2.054, 5.648], [2.963, 7.455, 6.331], [4.742, 6.782, 10.327], [4.731, 3.863, 6.023], [2.971, 10.161, 12.518], [4.87, 5.254, 9.853], [4.02, 1.155, 5.495], [2.457, 3.673, 11.25], [10.192, 3.009, 12.18], [7.748, 7.004, 13.383], [8.201, 5.135, 7.33], [9.337, 1.757, 5.9], [6.716, 5.608, 6.761], [0.81, 2.183, 17.908], [8.079, 3.522, 7.358], [2.84, 0.066, 7.532], [6.01, 0.874, 8.523], [6.449, 4.943, 10.286], [5.057, 2.26, 6.181], [9.622, 5.495, 6.56], [9.373, 2.25, 10.973], [2.963, 9.815, 14.146], [3.342, 8.028, 7.808], [1.396, 0.926, 5.453], [5.08, 5.308, 6.748], [2.536, 9.261, 11.249], [8.15, 3.996, 16.512], [7.493, 1.018, 7.844], [6.582, 0.412, 15.546], [6.514, 0.568, 12.697], [1.676, 6.366, 6.347], [4.461, 6.144, 12.99], [8.844, 7.399, 12.264], [9.831, 2.988, 9.615], [4.261, 6.503, 5.95], [3.342, 9.587, 9.89], [0.327, 4.68, 13.793], [0.707, 5.04, 6.697], [10.264, 10.097, 11.954], [0.707, 1.94, 7.725], [2.026, 3.446, 15.816], [5.08, 1.998, 7.794], [4.517, 9.641, 14.577], [9.09, 4.767, 23.008], [7.673, 8.424, 15.868], [7.307, 8.952, 19.022], [3.838, 2.181, 24.114], [7.338, 2.182, 24.116], [3.806, 10.242, 18.635], [5.587, 6.13, 24.489], [10.233, 0.409, 17.568], [2.085, 9.545, 20.907], [5.376, 7.556, 20.745], [9.385, 7.362, 20.52], [7.316, 0.515, 19.929], [0.334, 8.904, 22.732], [9.091, 3.325, 24.538], [3.838, 8.903, 22.729], [4.851, 4.124, 14.962], [5.503, 8.458, 12.201], [3.842, 6.182, 22.53], [7.974, 4.027, 18.128], [2.134, 8.488, 14.622], [7.332, 8.902, 22.731], [9.082, 10.016, 23.015], [7.336, 6.183, 22.53], [9.083, 0.882, 24.488], [4.156, 2.319, 16.952], [0.387, 5.889, 20.401], [5.586, 10.02, 23.018], [7.342, 3.653, 22.722], [2.087, 3.323, 24.531], [0.145, 9.038, 20.198], [5.971, 2.255, 19.959], [2.785, 1.234, 17.867], [9.213, 4.626, 20.896], [0.338, 6.184, 22.529], [5.59, 4.77, 23.007], [5.587, 0.885, 24.494], [0.335, 7.426, 24.118], [2.685, 1.977, 19.815], [3.836, 7.428, 24.118], [1.249, 7.417, 19.551], [9.082, 8.571, 24.542], [5.617, 4.636, 20.856], [7.496, 3.899, 20.034], [8.768, 9.834, 20.932], [7.376, 7.898, 20.683], [0.336, 2.18, 24.112], [2.086, 6.128, 24.485], [3.84, 3.652, 22.72], [2.086, 0.881, 24.485], [0.334, 0.933, 22.529], [5.702, 10.095, 20.874], [3.997, 4.399, 16.708], [7.333, 7.427, 24.119], [1.916, 4.569, 20.962], [0.726, 4.608, 16.914], [2.086, 10.015, 23.013], [3.969, 9.058, 20.209], [5.034, 6.092, 19.279], [9.689, 3.658, 16.088], [8.572, 2.168, 20.255], [3.903, 4.325, 18.936], [9.299, 0.91, 15.799], [3.844, 0.933, 22.531], [2.086, 8.57, 24.541], [4.203, 3.089, 20.462], [2.49, 5.805, 16.413], [7.334, 0.933, 22.532], [0.338, 3.653, 22.718], [5.583, 8.574, 24.547], [2.09, 4.767, 23.007], [9.086, 6.13, 24.487], [5.589, 3.327, 24.533], [0.839, 2.303, 14.231], [5.662, 2.9, 12.475], [2.088, 6.302, 13.731], [7.159, 6.198, 19.426], [7.672, 5.353, 15.812], [2.598, 0.8, 14.753], [5.32, 5.781, 17.339], [0.15, 0.468, 19.586], [0.243, 0.388, 13.245], [10.407, 6.455, 16.808], [3.719, 7.558, 18.853], [7.981, 0.867, 17.918], [6.695, 9.187, 13.943], [0.411, 2.58, 20.262], [6.446, 4.944, 13.613], [1.896, 7.979, 17.268], [10.068, 8.936, 18.147], [0.394, 4.58, 18.864], [4.809, 1.774, 14.505], [1.555, 10.336, 17.004], [8.27, 7.228, 17.394], [7.296, 2.721, 15.946]]}, "structure_after_r2SCAN": {"cell_angstrom": [10.5, 10.5, 30.0], "elements": "O O Si O O O O O O Si Si O Si Si Si O O O Si O O O Si O O O Si Si O O Si O O O Si O Si O O Si O O O O O Si O Si O Si Si O O Si Si Si O O O O O Si O O O O Si Si O O O O Hf O O Hf Hf O O Hf O O O Hf O O O O O O O O O Hf O O O Hf Hf O O Hf O Hf O O Hf O Hf O Hf O O O Hf O Hf Hf O O O O O Hf Hf O Hf Hf Hf Hf O O O O O O Hf O O O O Hf O O Th O La O O O O O O O O O Th Th La La O O La O Th O", "tags": "0111101110000010111110111110000101101110001000100110001101101110110101012112212111112221121122221122211112222121211112222211211211111122112222221111111111111111111111", "positions_angstrom": [[4.499, 5.243, 8.277], [1.914, 2.742, 10.062], [6.398, 1.89, 11.491], [10.238, 6.748, 12.392], [2.84, 7.981, 11.724], [5.368, 9.921, 8.107], [3.764, 4.518, 10.705], [2.466, 3.114, 12.696], [1.233, 4.985, 11.344], [0.792, 3.009, 8.928], [7.914, 2.068, 6.653], [8.447, 5.785, 8.787], [2.76, 0.124, 5.913], [0.438, 2.083, 6.143], [7.913, 5.839, 10.283], [2.792, 8.955, 5.5], [8.769, 5.044, 11.444], [9.079, 9.162, 12.378], [10.303, 4.991, 12.228], [8.171, 7.378, 10.697], [0.833, 9.526, 10.997], [0.823, 3.657, 5.758], [4.475, 7.63, 11.645], [5.882, 1.162, 10.108], [9.486, 0.849, 10.927], [7.698, 2.716, 10.989], [7.523, 1.444, 16.041], [3.788, 9.513, 8.301], [1.086, 4.467, 8.209], [6.609, 2.054, 5.648], [2.963, 7.455, 6.331], [4.586, 6.994, 10.165], [4.731, 3.863, 6.023], [2.838, 10.433, 12.411], [4.791, 5.435, 9.852], [4.02, 1.155, 5.495], [2.395, 3.788, 11.236], [10.035, 3.172, 12.218], [7.636, 7.182, 13.194], [8.201, 5.135, 7.33], [9.337, 1.757, 5.9], [6.716, 5.608, 6.761], [0.411, 2.408, 17.674], [8.079, 3.522, 7.358], [2.84, 0.066, 7.532], [6.01, 0.874, 8.523], [6.373, 5.242, 10.376], [5.057, 2.26, 6.181], [9.622, 5.495, 6.56], [9.258, 2.441, 10.956], [2.882, 10.021, 14.018], [3.342, 8.028, 7.808], [1.396, 0.926, 5.453], [5.08, 5.308, 6.748], [2.438, 9.479, 11.175], [7.914, 4.257, 16.264], [7.493, 1.018, 7.844], [6.353, 0.628, 15.37], [6.741, 0.815, 12.635], [1.676, 6.366, 6.347], [4.544, 6.521, 12.837], [8.831, 7.559, 12.184], [9.844, 3.094, 9.613], [4.261, 6.503, 5.95], [3.311, 9.709, 9.85], [0.377, 4.833, 13.794], [0.707, 5.04, 6.697], [10.192, 10.269, 11.896], [0.707, 1.94, 7.725], [1.898, 3.515, 15.92], [5.08, 1.998, 7.794], [4.434, 9.774, 14.352], [8.801, 5.063, 22.705], [7.641, 8.74, 15.65], [7.024, 9.228, 18.726], [3.549, 2.476, 23.81], [7.049, 2.477, 23.812], [3.4, 10.557, 18.259], [5.298, 6.425, 24.185], [9.923, 0.64, 17.332], [1.823, 9.86, 20.613], [5.09, 7.9, 20.437], [9.103, 7.625, 20.175], [7.032, 0.838, 19.647], [0.045, 9.2, 22.429], [8.802, 3.621, 24.234], [3.549, 9.199, 22.426], [4.576, 4.431, 14.676], [5.463, 8.824, 11.866], [3.553, 6.477, 22.227], [7.697, 4.296, 17.865], [2.034, 8.709, 14.484], [7.043, 9.198, 22.427], [8.794, 10.312, 22.712], [7.047, 6.479, 22.227], [8.795, 1.177, 24.184], [4.101, 2.61, 16.77], [0.124, 6.165, 20.094], [5.297, 10.315, 22.715], [7.054, 3.949, 22.418], [1.798, 3.618, 24.228], [-0.124, 9.298, 19.946], [5.686, 2.588, 19.682], [2.48, 1.618, 17.437], [8.937, 4.915, 20.599], [0.05, 6.479, 22.225], [5.302, 5.065, 22.703], [5.298, 1.18, 24.191], [0.046, 7.722, 23.815], [2.411, 2.332, 19.412], [3.548, 7.723, 23.815], [1.026, 7.698, 19.323], [8.793, 8.867, 24.239], [5.315, 4.952, 20.573], [7.195, 4.205, 19.772], [8.46, 10.1, 20.646], [7.09, 8.202, 20.402], [0.048, 2.476, 23.809], [1.797, 6.423, 24.181], [3.552, 3.947, 22.417], [1.797, 1.176, 24.182], [0.045, 1.228, 22.226], [5.403, 10.433, 20.555], [3.816, 4.648, 16.475], [7.044, 7.723, 23.816], [1.64, 4.828, 20.67], [0.493, 4.916, 16.624], [1.797, 10.31, 22.71], [3.684, 9.41, 19.848], [4.769, 6.423, 18.985], [9.455, 3.921, 15.869], [8.282, 2.468, 19.988], [3.611, 4.699, 18.661], [9.053, 1.185, 15.522], [3.555, 1.228, 22.228], [1.797, 8.866, 24.238], [3.891, 3.421, 20.149], [2.276, 6.034, 16.058], [7.045, 1.229, 22.228], [0.05, 3.948, 22.415], [5.294, 8.87, 24.244], [1.801, 5.062, 22.703], [8.798, 6.425, 24.183], [5.3, 3.623, 24.23], [0.714, 2.411, 14.2], [5.526, 2.999, 12.293], [2.186, 6.469, 13.624], [6.889, 6.474, 19.182], [7.464, 5.62, 15.564], [2.574, 0.992, 14.715], [5.111, 6.075, 17.07], [-0.17, 0.709, 19.353], [0.243, 0.515, 13.184], [10.214, 6.758, 16.567], [3.469, 7.892, 18.514], [7.726, 1.187, 17.657], [6.604, 9.38, 13.752], [0.122, 2.833, 19.952], [6.352, 5.126, 13.384], [1.644, 8.308, 16.986], [9.831, 9.17, 17.905], [0.139, 4.872, 18.555], [4.702, 2.027, 14.349], [1.202, 10.66, 16.65], [8.077, 7.494, 17.192], [7.063, 2.996, 15.637]]}, "run_times": ["melt and quench of 2 cells with the learned potential PET-MAD, 64 runs (166 atoms): 2,621 to 6,286 s each on 4 vCPUs (AMD EPYC, Intel Xeon).", "r²SCAN relaxation, 128 runs (166 atoms): 142 to 2,035 s each on 16 vCPUs (AMD EPYC, Intel Xeon).", "HSE06 single point, 4 runs (166 atoms): 445 to 639 s each on 16 vCPUs (AMD EPYC)."]}